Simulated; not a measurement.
{"formula": "C10H8AgN3O2", "space_group": "P2/c", "property": "Bader charges", "method": {"name": "r²SCAN+rVV10, with Bader's analysis of the density", "program": "our DFT code", "known_error": "In our tests on over 100 crystals, our DFT code's and VASP's mean charges of an element differed by 0.01 e in the median, and by about 0.3 e at most, in perchlorates, where our DFT code's match a calculation with all the electrons."}, "notes": ["Sites are numbered by element in the order of the structure's list, and are given only where an element's atoms differ by 0.05 e or more.", "A Bader charge is not an oxidation state: in a salt it's usually smaller, and in an alloy it also counts how the atoms share the space.", "Our own script averages the atoms' charges, and gives any maximum of the density on a bond between two like atoms of a non-metal or metalloid to those atoms.", "The remaining notes are on the crystal's structure and ground state.", "r²SCAN+rVV10 puts Cu's and Ag's filled d levels too high, so such a compound's gap is typically 0.6 to 1.1 eV too narrow, and can close."], "values": {"mean_charges_e": {"Ag": 0.62, "C": 0.2, "O": -0.64, "N": -0.71, "H": 0.09}, "charges_of_unlike_sites_e": {"C1": 0.54, "C2": 0.53, "C3": -0.05, "C4": 0.0, "C5": -0.01, "N1": 0.46, "N2": -1.3}, "mean_basin_volumes_Å3": {"Ag": 20.7, "C": 9.9, "O": 15.2, "N": 12.0, "H": 6.1}}, "structure": {"cell": {"a": 7.337, "b": 5.896, "c": 11.47, "beta": 108.52}, "sites": [["Ag", "2e", 0, -0.0019, 0.25], ["C", "4g", 0.203, 0.1611, 0.5165], ["C", "4g", 0.3008, 0.2002, 0.9903], ["C", "4g", 0.3212, 0.1676, 0.6376], ["C", "4g", 0.4229, 0.2086, 0.1102], ["C", "4g", 0.4354, 0.0208, 0.1862], ["O", "4g", 0.1419, 0.4092, 0.2448], ["N", "2e", 0, 0.5224, 0.25], ["N", "4g", 0.1922, 0.0187, 0.9434], ["H", "4g", 0.1111, 0.3036, 0.4759], ["H", "4g", 0.2882, 0.3424, 0.9281], ["H", "4g", 0.3186, 0.3163, 0.6929], ["H", "4g", 0.5122, 0.3562, 0.1435]], "relaxed_in": "r²SCAN+rVV10", "starting_structure": "a measured one from the Crystallography Open Database"}, "ground_state": {"method": "r²SCAN+rVV10", "program": "our DFT code", "energy_above_hull_meV_per_atom": 364, "magnetic_order": "none"}, "notes_on_the_results": {"notes": ["The remaining notes are on the crystal's structure and ground state.", "Its volume ends 5% smaller than in the measured structure from which it began. The calculation leaves out thermal and zero-point expansion."]}, "run_times": {"this_property": ["Our DFT code, r²SCAN+rVV10 single point with Bader charges (48 atoms, 96 k-points): 29 s on 16 vCPUs (AMD EPYC)."]}}